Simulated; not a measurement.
{"material": "Bi(0001) on Ta-ended TaN(10−12) (tungsten carbide structure)", "family": "metal films on conducting carbides and nitrides", "design": {"metal": "Bi(0001)", "substrate": "theta-TaN(10-12):Ta"}, "interface": "Bi(0001) on Ta-ended TaN(10−12) (tungsten carbide structure)", "metal_structure": "α-arsenic", "model": "A clean film on a clean face, at 0 K. It is strained to a common cell with at least six of its atoms to a layer, and never to a smaller one or a multiple of that, even where the two lattices match, so it usually meets the face at many different sites. The work of adhesion is the work to part them, or twice the metal's surface energy if that is less. The contact angle follows from it by the Young–Dupré equation.", "method": "r²SCAN+rVV10 with PAW at 450 eV, in the DFT code. The learned potential PET-MAD searched for the face's reconstruction and the film's placing, and DFT relaxed the lowest that it found, with the ceramic's lower half held and the film's outer layers rigid. There is no dipole correction. Each material's crystal and surface energy, and an insulator's band edges, were calculated once beforehand, and aren't among this design's timed runs.", "check_against_measurements": {"summary": "The work of adhesion was compared with published wetting, mostly read at second hand (Samsonov 1980, Xiao 1996, Nicholas 1998, Frage 2002, and others). Nearly all is of liquid drops, whose works were divided by 0.78, the median ratio of the liquids' measured tensions to the calculated surface energies. Only six pairs on these crystals were scored, too few for a verdict. Changes between Ag, Cu, Co and Ni on TiN were 0.89 J/m² off, against 1.68 for predicting none. The one change of substrate was 2.7 J/m² off, against a single doubtful angle for Co on ZrN, so the least change is supported only for a change of metal. On TiN and TiC, Ag, Cu, Co and Sn came out 0.5 to 1.2 J/m² too high. Pairs that reacted in the laboratory or were disputed were left out, though some are allowed here, such as Co on TiC. The angle was not scored, and the height is unchecked. Those six are all on the rock salt structure. Two that were found later, Cu on Mo₂C and Ag on Ti₂SnC, were missed by 0.1 and 0.2 J/m². The second was calculated to wet fully, so its value is just twice silver's surface energy. The other structures are unchecked, as are films of Sb, Bi and compounds.", "properties": {"work of adhesion": {"bar": "missed, with an error in a change of 1.30 J/m² where at most 0.45 was allowed, on 4 independent changes where 8 were needed", "least_change_taken_as_resolved": "1.5 J/m²"}}}, "warnings": ["This face's ending names its highest atoms, or an ionic crystal's highest cation, which needn't make up its whole outer plane.", "There is no spin–orbit coupling, which weakens the bonds of metallic bismuth, and lowers the conduction edge of a compound of lead or bismuth."], "caution": "Some of these results are doubtful; see the notes after them.", "work_of_adhesion_J_per_m2": 0.62, "work_to_part_J_per_m2": 2.18, "work_to_part_before_sides_relax_J_per_m2": 3.18, "work_to_part_by_PET_MAD_J_per_m2": 2.13, "given_back_as_sides_relax_J_per_m2": {"film": 0.84, "ceramic": 0.16}, "contact_angle_degrees": 0, "metal_surface_energy_J_per_m2": 0.31, "ceramic_surface_energy_mean_of_both_faces_J_per_m2": 3.75, "first_layer_above_highest_ceramic_atom_angstrom": 1.92, "first_layer_to_nearest_ceramic_atom": {"Bi–N": {"least_angstrom": 3.19, "mean_angstrom": 3.48, "film_atoms": 6, "film_atoms_near_the_least": 5, "near_means_within_angstrom": 0.35}, "Bi–Ta": {"least_angstrom": 2.86, "mean_angstrom": 2.95, "film_atoms": 6, "film_atoms_near_the_least": 6, "near_means_within_angstrom": 0.35}}, "in_the_top_angstrom_of_a_cell_of_the_bare_face": "1 Ta and 1 N", "area_angstrom2": 102.6, "film_principal_strains": [0.0164, -0.0496], "angle_as_laid_between_film_shortest_in_plane_bond_and_face_shortest_repeat_degrees": 0.0, "k_mesh": [3, 2, 1], "crystals": ["TaN is indexed in P-6m2, with a = 2.930 Å, c = 2.880 Å, as DFT relaxed it. It started from the Crystallography Open Database's entry 1538016, which PET-MAD relaxed first.", "Bi is indexed in R-3m, with a = 4.521 Å, c = 12.034 Å, as DFT relaxed it. It started from the Crystallography Open Database's entry 9009658, which PET-MAD relaxed first."], "structure_relaxed_by_PET_MAD": {"cell_angstrom": [[-3.944, -7.855, 0.0], [9.114, -7.855, 0.0], [0.0, 0.0, 31.359]], "elements": ["N", "N", "N", "N", "N", "N", "Ta", "Ta", "Ta", "Ta", "Ta", "Ta", "N", "N", "N", "N", "N", "N", "Ta", "Ta", "Ta", "Ta", "Ta", "Ta", "N", "N", "N", "N", "N", "N", "Ta", "Ta", "Ta", "Ta", "Ta", "Ta", "N", "N", "N", "N", "N", "N", "Ta", "Ta", "Ta", "Ta", "Ta", "Ta", "N", "N", "N", "N", "N", "N", "Ta", "Ta", "Ta", "Ta", "Ta", "Ta", "N", "N", "N", "N", "N", "N", "Ta", "Ta", "Ta", "Ta", "Ta", "Ta", "N", "N", "N", "N", "N", "N", "Ta", "Ta", "Ta", "Ta", "Ta", "Ta", "Bi", "Bi", "Bi", "Bi", "Bi", "Bi", "Bi", "Bi", "Bi", "Bi", "Bi", "Bi", "Bi", "Bi", "Bi", "Bi", "Bi", "Bi", "Bi", "Bi", "Bi", "Bi", "Bi", "Bi", "Bi", "Bi", "Bi", "Bi", "Bi", "Bi", "Bi", "Bi", "Bi", "Bi", "Bi", "Bi"], "positions_angstrom": [[5.337, -14.154, 5.5], [6.652, -11.536, 5.5], [1.437, -8.918, 5.5], [7.967, -8.918, 5.5], [2.752, -6.3, 5.5], [4.067, -3.681, 5.5], [-0.081, -9.795, 6.269], [1.234, -7.176, 6.269], [5.134, -12.413, 6.269], [2.548, -4.558, 6.269], [6.448, -9.795, 6.269], [7.763, -7.176, 6.269], [-0.637, -6.237, 6.782], [0.678, -3.619, 6.782], [4.577, -8.855, 6.782], [-1.952, -8.855, 6.782], [5.892, -6.237, 6.782], [3.263, -11.474, 6.782], [-2.556, -6.913, 7.394], [-1.241, -4.294, 7.394], [2.659, -9.531, 7.394], [0.074, -1.676, 7.394], [3.973, -6.913, 7.394], [1.344, -12.149, 7.394], [0.657, -8.526, 8.01], [1.972, -5.908, 8.01], [5.872, -11.144, 8.01], [3.287, -3.289, 8.01], [7.186, -8.526, 8.01], [4.557, -13.762, 8.01], [-1.282, -9.192, 8.775], [0.033, -6.573, 8.775], [3.932, -11.81, 8.775], [1.347, -3.955, 8.775], [5.247, -9.192, 8.775], [6.562, -6.573, 8.775], [-1.906, -5.6, 9.154], [-0.591, -2.982, 9.154], [3.309, -8.218, 9.154], [-3.22, -8.218, 9.154], [4.624, -5.6, 9.154], [1.994, -10.837, 9.154], [1.365, -8.88, 10.006], [2.683, -6.262, 10.008], [6.581, -11.5, 10.009], [3.995, -3.642, 10.01], [7.895, -8.881, 10.011], [5.266, -14.12, 10.013], [-0.588, -7.905, 10.455], [0.747, -5.293, 10.48], [4.631, -10.523, 10.45], [2.043, -2.666, 10.457], [5.949, -7.904, 10.453], [3.331, -13.144, 10.476], [-2.546, -8.565, 11.282], [-1.223, -5.949, 11.264], [2.68, -11.172, 11.268], [0.096, -3.32, 11.272], [3.988, -8.564, 11.258], [5.312, -5.939, 11.267], [2.038, -7.584, 11.691], [3.366, -4.958, 11.706], [7.259, -10.209, 11.702], [0.731, -10.201, 11.697], [8.566, -7.585, 11.717], [5.948, -12.82, 11.705], [0.083, -8.244, 12.53], [1.398, -5.616, 12.564], [5.306, -10.852, 12.546], [2.724, -3.004, 12.552], [6.604, -8.247, 12.537], [3.986, -13.458, 12.563], [-1.869, -7.279, 12.836], [-0.513, -4.656, 12.816], [3.369, -9.875, 12.821], [0.778, -2.03, 12.854], [4.66, -7.269, 12.812], [2.08, -12.487, 12.837], [-3.772, -7.957, 13.782], [-2.376, -5.383, 13.752], [1.515, -10.561, 13.782], [-1.094, -2.769, 13.773], [2.823, -7.929, 13.743], [4.152, -5.346, 13.755], [0.169, -7.634, 15.357], [2.685, -14.915, 15.212], [4.873, -17.346, 16.483], [-1.171, -13.974, 16.288], [1.353, -18.965, 15.433], [5.595, -14.159, 16.381], [7.473, -16.341, 17.975], [-1.229, -10.933, 15.462], [2.152, -16.726, 17.793], [4.446, -20.4, 16.242], [-1.209, -17.125, 16.379], [1.467, -12.114, 16.371], [0.305, -7.068, 20.235], [2.686, -10.996, 20.235], [5.066, -14.923, 20.235], [-1.667, -10.996, 20.235], [0.714, -14.923, 20.235], [3.094, -18.851, 20.235], [0.441, -9.687, 21.847], [2.822, -13.614, 21.847], [5.203, -17.542, 21.847], [-1.531, -13.614, 21.847], [0.85, -17.542, 21.847], [7.175, -13.614, 21.847], [7.311, -16.232, 24.246], [0.577, -12.305, 24.246], [2.958, -16.232, 24.246], [5.339, -20.16, 24.246], [-1.395, -16.232, 24.246], [4.93, -12.305, 24.246], [0.305, -7.068, 25.859], [2.686, -10.996, 25.859], [5.066, -14.923, 25.859], [-1.667, -10.996, 25.859], [0.714, -14.923, 25.859], [3.094, -18.851, 25.859]]}, "structure_relaxed_by_DFT": {"cell_angstrom": [[-3.944, -7.855, 0.0], [9.114, -7.855, 0.0], [0.0, 0.0, 31.359]], "elements": ["N", "N", "N", "N", "N", "N", "Ta", "Ta", "Ta", "Ta", "Ta", "Ta", "N", "N", "N", "N", "N", "N", "Ta", "Ta", "Ta", "Ta", "Ta", "Ta", "N", "N", "N", "N", "N", "N", "Ta", "Ta", "Ta", "Ta", "Ta", "Ta", "N", "N", "N", "N", "N", "N", "Ta", "Ta", "Ta", "Ta", "Ta", "Ta", "N", "N", "N", "N", "N", "N", "Ta", "Ta", "Ta", "Ta", "Ta", "Ta", "N", "N", "N", "N", "N", "N", "Ta", "Ta", "Ta", "Ta", "Ta", "Ta", "N", "N", "N", "N", "N", "N", "Ta", "Ta", "Ta", "Ta", "Ta", "Ta", "Bi", "Bi", "Bi", "Bi", "Bi", "Bi", "Bi", "Bi", "Bi", "Bi", "Bi", "Bi", "Bi", "Bi", "Bi", "Bi", "Bi", "Bi", "Bi", "Bi", "Bi", "Bi", "Bi", "Bi", "Bi", "Bi", "Bi", "Bi", "Bi", "Bi", "Bi", "Bi", "Bi", "Bi", "Bi", "Bi"], "positions_angstrom": [[5.337, -14.154, 5.5], [6.652, -11.536, 5.5], [1.437, -8.918, 5.5], [7.967, -8.918, 5.5], [2.752, -6.3, 5.5], [4.067, -3.681, 5.5], [-0.081, -9.795, 6.269], [1.234, -7.176, 6.269], [5.134, -12.413, 6.269], [2.548, -4.558, 6.269], [6.448, -9.795, 6.269], [7.763, -7.176, 6.269], [-0.637, -6.237, 6.782], [0.678, -3.619, 6.782], [4.577, -8.855, 6.782], [-1.952, -8.855, 6.782], [5.892, -6.237, 6.782], [3.263, -11.474, 6.782], [-2.556, -6.913, 7.394], [-1.241, -4.294, 7.394], [2.659, -9.531, 7.394], [0.074, -1.676, 7.394], [3.973, -6.913, 7.394], [1.344, -12.149, 7.394], [0.657, -8.526, 8.01], [1.972, -5.908, 8.01], [5.872, -11.144, 8.01], [3.287, -3.289, 8.01], [7.186, -8.526, 8.01], [4.557, -13.762, 8.01], [-1.282, -9.192, 8.775], [0.033, -6.573, 8.775], [3.932, -11.81, 8.775], [1.347, -3.955, 8.775], [5.247, -9.192, 8.775], [6.562, -6.573, 8.775], [-1.906, -5.6, 9.154], [-0.591, -2.982, 9.154], [3.309, -8.218, 9.154], [-3.22, -8.218, 9.154], [4.624, -5.6, 9.154], [1.994, -10.837, 9.154], [1.366, -8.883, 10.002], [2.681, -6.263, 10.007], [6.583, -11.503, 10.002], [3.994, -3.646, 10.005], [7.892, -8.882, 10.006], [5.266, -14.117, 10.001], [-0.582, -7.906, 10.45], [0.75, -5.293, 10.464], [4.636, -10.523, 10.443], [2.049, -2.664, 10.447], [5.951, -7.907, 10.45], [3.333, -13.147, 10.452], [-2.54, -8.556, 11.253], [-1.216, -5.944, 11.246], [2.681, -11.179, 11.236], [0.099, -3.322, 11.242], [3.992, -8.57, 11.235], [5.31, -5.947, 11.235], [2.045, -7.589, 11.704], [3.368, -4.96, 11.707], [7.268, -10.217, 11.714], [0.74, -10.213, 11.707], [8.566, -7.581, 11.715], [5.955, -12.817, 11.684], [0.086, -8.239, 12.54], [1.397, -5.614, 12.568], [5.303, -10.87, 12.537], [2.718, -3.001, 12.543], [6.603, -8.242, 12.561], [3.981, -13.457, 12.546], [-1.878, -7.257, 12.83], [-0.505, -4.654, 12.812], [3.37, -9.902, 12.821], [0.776, -2.011, 12.83], [4.654, -7.273, 12.79], [2.076, -12.499, 12.822], [-3.744, -7.929, 13.751], [-2.389, -5.339, 13.733], [1.52, -10.612, 13.739], [-1.039, -2.756, 13.737], [2.849, -7.978, 13.732], [4.183, -5.385, 13.742], [0.19, -7.641, 15.331], [2.743, -14.911, 15.241], [4.958, -17.354, 16.457], [-1.024, -14.152, 16.312], [1.489, -18.764, 15.469], [5.565, -14.049, 16.375], [7.466, -16.343, 17.862], [-1.336, -11.159, 15.386], [2.282, -16.698, 17.779], [4.461, -20.425, 16.259], [-1.253, -17.29, 16.381], [1.558, -12.268, 16.354], [0.315, -7.111, 20.045], [2.696, -11.039, 20.045], [5.077, -14.966, 20.045], [-1.657, -11.039, 20.045], [0.724, -14.966, 20.045], [3.104, -18.894, 20.045], [0.451, -9.73, 21.658], [2.832, -13.657, 21.658], [5.213, -17.584, 21.658], [-1.521, -13.657, 21.658], [0.86, -17.584, 21.658], [7.185, -13.657, 21.658], [7.321, -16.275, 24.056], [0.588, -12.348, 24.056], [2.968, -16.275, 24.056], [5.349, -20.203, 24.056], [-1.384, -16.275, 24.056], [4.94, -12.348, 24.056], [0.315, -7.111, 25.669], [2.696, -11.039, 25.669], [5.077, -14.966, 25.669], [-1.657, -11.039, 25.669], [0.724, -14.966, 25.669], [3.104, -18.894, 25.669]]}, "work_of_adhesion_is_capped": "The calculated work to part is larger than the metal's own work of cohesion, so the work of adhesion is the latter. The work to part is the interface's, and a margin of under about 0.1 J/m² doesn't settle which would break first.", "notes_on_the_results": {"warnings": ["The first layer's atoms have moved sideways against one another by 1.5 Å in rms, so that layer has turned or rearranged under the rest of the film, and the results are for that structure. In PET-MAD this placing takes 2.13 J/m² to part, against a median of 1.96 for all 16.", "Relaxed from where they part, the two sides would give 2.45 J/m². The work to part is less, since a side lies lower when it's relaxed as it was first made.", "In every placing that PET-MAD tried, some atom left its layer, so this interface is not abrupt."]}, "run_times": ["search of a film's placings with PET-MAD (120 atoms): 113 s on 16 vCPUs (Intel Xeon).", "r²SCAN+rVV10 relaxation of a slab, 5 runs (36 to 120 atoms): 30 to 647 s each on 16 vCPUs (AMD EPYC)."]}